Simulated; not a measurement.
{"formula": "Cs2ZrSe3", "space_group": "Cmcm", "property": "Bader charges", "method": {"name": "r²SCAN+rVV10, with Bader's analysis of the density", "program": "our DFT code", "known_error": "In our tests on over 100 crystals, our DFT code's and VASP's mean charges of an element differed by 0.01 e in the median, and by about 0.3 e at most, in perchlorates, where our DFT code's match a calculation with all the electrons."}, "notes": ["A Bader charge is not an oxidation state: in a salt it's usually smaller, and in an alloy it also counts how the atoms share the space.", "Our own script averages the atoms' charges, and gives any maximum of the density on a bond between two like atoms of a non-metal or metalloid to those atoms.", "The remaining notes are on the crystal's structure and ground state.", "The gap in r²SCAN+rVV10 is typically 20 to 30% too narrow, by our tests."], "structure": {"cell": {"a": 13.004, "b": 9.535, "c": 7.125}, "sites": [["Cs", "8g", 0.1539, 0.1642, 0.25], ["Zr", "4c", 0, 0.5821, 0.25], ["Se", "4c", 0, 0.8426, 0.25], ["Se", "8e", 0.3612, 0, 0]], "relaxed_in": "r²SCAN+rVV10", "starting_structure": "a calculated one from the Materials Project"}, "values": {"mean_charges_e": {"Cs": 0.8, "Zr": 1.97, "Se": -1.19}, "mean_basin_volumes_Å3": {"Cs": 40.0, "Zr": 14.9, "Se": 42.0}}, "ground_state": {"method": "r²SCAN+rVV10", "program": "our DFT code", "energy_above_hull_meV_per_atom": 0, "magnetic_order": "none"}, "run_times": {"this_property": ["Our DFT code, r²SCAN+rVV10 single point with Bader charges (12 atoms, 90 k-points): 35 s on 4 vCPUs (AMD EPYC)."]}}